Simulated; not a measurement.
{"formula": "Sr2CaPuO6", "space_group": "P2_1/c", "property": "refractive index and optical absorption", "method": {"name": "r²SCAN by independent particles, moved to HSE06's gap, without excitons, local fields, phonons or spin–orbit coupling", "program": "dft", "known_error": "We have no test on magnets, and in our tests on 54 other crystals with direct gaps over 1.2 eV, it missed the refractive index measured below the gap by 3% on average."}, "notes": ["Spin–orbit coupling, which is left out, splits a partly filled f shell, and may change the gap and this spectrum markedly.", "The onsets share the error of HSE06's gap. We have no test on such magnets, and in our tests on four magnetic dioxides of actinides HSE06 missed the measured gap by 0.3 eV on average.", "Coordinates of k are in the reciprocal axes of the conventional cell.", "The remaining notes are on the crystal's structure and ground state.", "A partly filled 5f shell has several states in r²SCAN, and a calculation can end in one that is up to 0.1 eV per atom above the lowest, with another gap and another ranking of the magnetic orders.", "r²SCAN puts the filled 5f levels of plutonium too high and the empty ones too low, so the real gap may be much wider than r²SCAN's, as it was by 1.5 to 2 eV in our tests of three dioxides.", "r²SCAN can choose the wrong magnetic order, or give one to a crystal that really has none."], "caution": "Some of these results are doubtful; see the notes after them.", "structure": {"cell": {"a": 5.905, "b": 6.051, "c": 10.277, "beta": 125.22}, "sites": [["Sr", "4e", 0.2374, 0.0483, 0.7483], ["Ca", "2a", 0, 0, 0], ["Pu", "2d", 0.5, 0, 0.5], ["O", "4e", 0.1717, 0.1861, 0.4544], ["O", "4e", 0.2547, 0.72, 0.4421], ["O", "4e", 0.3658, 0.0401, 0.2658]], "relaxed_in": "r²SCAN", "starting_structure": "a calculated one from the Alexandria database"}, "values": {"refractive_index_at_long_wavelengths": 1.98, "electronic_permittivity": 3.9, "refractive_index_at_589_nm": 2.03, "refractive_index_at_589_nm_by_polarisation": {"at 14° from c": 2.0, "along b": 2.03, "at 49° from a": 2.04}, "birefringence_at_long_wavelengths": 0.03, "birefringence_at_589_nm": 0.038, "abbe_number": null, "onset_of_direct_absorption_at_1_per_μm_eV": 2.91, "onset_above_band_gap_eV": 0.22, "onset_of_direct_absorption_at_10_per_μm_eV": 4.31, "direct_absorption_at_589_nm_per_μm": 0, "efficiency_of_an_ideal_solar_cell_0.5_μm_thick_by_direct_absorption_percent": 2.9}, "ground_state": {"method": "r²SCAN", "program": "dft", "energy_above_hull_meV_per_atom": 0, "magnetic_order": "ferromagnetic", "kind_of_order_is_decided_in_this_method": false}, "notes_on_the_results": {"notes": ["Every transition is moved up by 1.88 eV, which makes the least direct gap 2.69 eV, as in HSE06. That is also its band gap.", "The transition across r²SCAN's least direct gap, at the zone-boundary point k = (0.5, 0, −1), is forbidden or nearly so: its Kane energy 2|p|²/m is under 0.01 eV. No transition at that point up to 3.0 eV higher has a mean Kane energy of 1 eV.", "Some polarisation reaches 1 per μm at 2.85 eV, but from 3.03 to 3.52 eV none does, and only at 3.73 eV do they all. The first polarisation lies at 55° from a and the last at 21° from c, 89° apart. In between, the strongest absorption falls back to 0.00 per μm, at 3.20 eV.", "Up to 10 eV, the mean ε₂, smoothed by 0.1 eV, has peaks of 0.22 at 3.7 eV, 2.1 at 5.4 eV, 4.3 at 6.6 eV and 5.2 at 7.6 eV.", "The mean index rises by 0.0438 from 656 to 486 nm, for an Abbe number of 23.5, which doesn't count, since the crystal absorbs at or near those wavelengths.", "Sunlight (AM1.5G) offers 4.1 mA/cm² above the band gap of 2.69 eV, of which a film 500 nm thick on a mirror, with no reflection at its front, absorbs 1.3. With only the radiative loss of a perfect absorber with that gap, a film's efficiency would be 2.9%. That is as uncertain as the absorption near the edge.", "The shift exceeds the gap that it corrects, so the strength of the absorption near the edge is uncertain. Where that absorption is strong, the index is uncertain too, even at long wavelengths. In a magnet one shift for all transitions is crude, and those within an ion's own shell, which colour many such crystals, are missing. With Pu, spin–orbit coupling could lower the edge by anything from almost nothing to about 1.2 eV, and no value from this spectrum is corrected for that. If p, d or f levels of Pu form a band edge, spin–orbit coupling mixes them, which can brighten a weak or forbidden transition, though not one that parity forbids, and can shrink the spread between polarisations. r²SCAN misplaces the f levels of Pu, so the transitions from or to them are unreliable.", "A weaker band lies below the main absorption, and the onset at 1 per μm may be either's.", "The remaining notes are on the crystal's structure and ground state.", "The ground state's moments on plutonium are the spins alone, without the orbital moments that spin–orbit coupling brings. The real moments on plutonium, and their order, may be quite different, or they may vanish.", "The magnetic order is undecided, since the lowest states are too close to rank with confidence.", "The gap depends on the order: in r²SCAN and on the same k-points, another state, with opposed spins and no net moment, has a gap that is 0.07 eV wider."]}, "run_times": {"this_property": ["HSE06 single point with band energies, 2 runs (20 atoms, 24 k-points, bands at 4 k-points, spin-polarised): 6.5 to 8.9 min each on 16 vCPUs.", "PBEsol+U single point, 2 runs (20 atoms, 8 k-points, spin-polarised): 6 to 8 s each on 4 vCPUs (AMD EPYC).", "PBEsol+U search for the lowest filling of the orbitals (20 atoms, 8 k-points, spin-polarised, light settings): 27 s on 4 vCPUs (AMD EPYC).", "r²SCAN single point with independent-particle optics, 2 runs (20 atoms, 144 k-points, spin-polarised): 87 s (1 k-point for the optics, 81 empty bands) and 11 min (117 empty bands, k·p interpolation between the k-points) on 16 vCPUs.", "Together these used 7.5 vCPU-hours."]}}